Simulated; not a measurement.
{"formula": "GaPO2S2", "space_group": "C2", "property": "effective masses", "method": {"name": "r²SCAN without spin–orbit coupling or phonons, as the bare bands' conductivity masses, averaged over each edge's carriers at 300 K", "program": "The DFT code and BoltzTraP2 26.3.1", "known_error": "In our tests against HSE06 with spin–orbit coupling, r²SCAN's mean masses were 8% off for the electrons of 12 semiconductors and 13% off for the holes of nine, which were mostly too light."}, "notes": ["A carrier's mass is the harmonic mean over directions.", "The distance to the next band is the least at one k-point, among the states within 0.1 eV of the edge.", "Coordinates of k are in the reciprocal axes of the conventional cell.", "The remaining notes are on the crystal's structure and ground state.", "The gap in r²SCAN is typically 20 to 30% too narrow, by our tests."], "structure": {"cell": {"a": 7.231, "b": 8.285, "c": 4.821, "beta": 128.29}, "sites": [["Ga", "2a", 0, 0, 0], ["P", "2b", 0, 0.2369, 0.5], ["O", "4c", 0.1255, 0.1356, 0.8394], ["S", "4c", 0.2332, 0.3713, 0.49]], "relaxed_in": "r²SCAN", "starting_structure": "a calculated one from the Open Quantum Materials Database"}, "values": {"electron_mass_mₑ": 0.72, "electron_masses_by_direction_mₑ": {"at 13° from the normal to the bc plane": 0.54, "along b": 0.71, "at 13° from c": 1.1}, "electron_density_of_states_mass_mₑ": 0.74, "effective_density_of_conduction_states_at_300_K_per_cm3": 1.6e+19, "conduction_bottom_at": "zone-boundary point k = (1, 0, −0.5)", "distance_to_the_next_conduction_band_eV": 0.92, "hole_mass_mₑ": 1.4, "hole_masses_by_direction_mₑ": {"along a": 0.92, "along b": 1.4, "normal to the ab plane": 2.5}, "hole_density_of_states_mass_mₑ": 1.4, "effective_density_of_valence_states_at_300_K_per_cm3": 4.1e+19, "valence_top_at": "zone-boundary point k = (0, 1, 0)", "distance_to_the_next_valence_band_eV": 1.25}, "ground_state": {"method": "r²SCAN", "program": "dft", "energy_above_hull_meV_per_atom": 77, "magnetic_order": "none"}, "run_times": {"this_property": ["r²SCAN single point with band energies, 5 runs (6 atoms, 80 k-points): from 17 s (bands at 140 k-points) to 24 s (bands at 291 k-points) on 4 vCPUs (AMD EPYC), summing to 97 s.", "BoltzTraP2, band interpolation and Boltzmann transport (6 atoms, 2 bands, 647 irreducible k-points): 10 s on 4 vCPUs (AMD EPYC).", "Together these used 7.1 vCPU-minutes."]}}